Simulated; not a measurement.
{"formula": "Si2ON2", "space_group": "Cmc2_1", "property": "core-level binding energy in X-ray photoemission", "of": {"line": "Si 2p3/2"}, "method": {"name": "HSE06 without the valence electrons' spin–orbit coupling, with a core electron taken out of one atom in a supercell of 60 atoms, and the valence electrons relaxed (ΔSCF)", "program": "dft", "known_error": "In our tests without moments, this calculation in HSE06 missed 25 measured lines of B to Ti by 0.45 eV on average, mostly on the low side."}, "notes": ["The hole leaves the supercell charged. The DFT code adds 0.72 eV for its periodic images, with the electrons' permittivity of 3.0 to 3.4 that it gives in r²SCAN.", "Counted from the valence band's top, an energy tells as much of that top as of the atom's charge, and a spectrum that is counted from the Fermi level would lie higher.", "The energies are the calculation's own, with no measured line to set their scale. In the supercell, the DFT code's search for a lower state of the electrons was off. Satellites, vibrations and surfaces are left out.", "The remaining notes are on the crystal's structure and ground state.", "The gap in r²SCAN is typically 20 to 30% too narrow, by our tests."], "values": {"binding_energy_from_the_valence_band_top_eV": 99.4, "counted_from": "the valence band's top"}, "structure": {"cell": {"a": 8.885, "b": 5.501, "c": 4.856}, "sites": [["Si", "8b", 0.1768, 0.1506, 0], ["O", "4a", 0, 0.2108, 0.0513], ["N", "8b", 0.2183, 0.1241, 0.6552]], "relaxed_in": "r²SCAN", "starting_structure": "a measured one from the Crystallography Open Database"}, "ground_state": {"method": "r²SCAN", "program": "dft", "energy_above_hull_meV_per_atom": 0, "magnetic_order": "none"}, "notes_on_the_results": {"notes": ["The same calculation in plain r²SCAN gives 101.79 eV. Part of that difference is the core's own, and alike in all of the element's crystals."]}, "run_times": {"this_property": ["HSE06 single point (10 atoms, 36 k-points): 8 s on 16 vCPUs (AMD EPYC).", "r²SCAN DFPT permittivity and Born charges with their ground state (10 atoms, 72 k-points, further k-points of its own for the field's response): 9 s on 4 vCPUs (AMD EPYC).", "pydefect, image-charge correction: 2 s on 4 vCPUs (AMD EPYC).", "HSE06 ΔSCF core-level binding energy from a ground state and a spin-polarised core-hole run (60 atoms, 6 k-points): 8.4 min on 16 vCPUs (AMD EPYC).", "r²SCAN single point (10 atoms, 36 k-points): 7 s on 4 vCPUs (AMD EPYC).", "r²SCAN ΔSCF core-level binding energy from a ground state and a spin-polarised core-hole run (60 atoms, 6 k-points): 32 s on 16 vCPUs (AMD EPYC).", "Together these used 2.5 vCPU-hours."]}}